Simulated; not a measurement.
{"formula": "ZrNbMn", "space_group": "I4mm", "property": "plasma frequency and Fermi velocity", "method": {"name": "r²SCAN", "program": "The DFT code and BoltzTraP2 26.3.1", "known_error": "In our tests on 28 metals, its plasma frequencies missed the measured ones by 13% in the median and were mostly too high, most of all in the magnets Fe and FeSn, at 1.7 and 2.6 times the measured."}, "notes": ["BoltzTraP2 interpolated the bands from 759 irreducible k-points. The sums over the Fermi surface are at 300 K, without spin–orbit coupling. The plasma frequency is Drude's, unscreened. All electrons are taken to have one mean free path λ, which isn't calculated. Correlations that make electrons heavier are left out.", "These are the figures of the magnetic order that is given, and can change much with that order.", "The remaining notes are on the crystal's structure and ground state.", "r²SCAN can give a metal moments that are too large, or that the real one lacks, and can choose the wrong order.", "r²SCAN's large moments on Mn made several metals' volumes over 5% too large in our tests."], "caution": "The crystal's structure or ground state is in some doubt; see the notes after the results.", "structure": {"cell": {"a": 3.3, "c": 10.238}, "sites": [["Zr", "2a", 0, 0, 0], ["Nb", "2a", 0, 0, 0.3154], ["Mn", "2a", 0, 0, 0.6906]], "relaxed_in": "r²SCAN", "starting_structure": "a calculated one from the Alexandria database"}, "values": {"plasma_frequency_eV": 3.55, "rms_fermi_velocity_1e5_m_per_s": 4.06, "resistivity_times_mean_free_path_1e-16_ohm_m2": 17.1, "lowest_plasma_frequency_eV": 2.68, "highest_plasma_frequency_eV": 3.92, "resistivity_times_mean_free_path_along_best_axis_1e-16_ohm_m2": 14.3, "resistivity_times_mean_free_path_along_worst_axis_1e-16_ohm_m2": 28.1, "spin_polarisation_of_current_percent": 20}, "ground_state": {"method": "r²SCAN", "program": "dft", "energy_above_hull_meV_per_atom": 162, "magnetic_order": "ferrimagnetic", "kind_of_order_is_decided_in_this_method": false}, "notes_on_the_results": {"notes": ["The plasma frequency is 3.92 eV in the ab plane and 2.68 along c, with a root mean square of 3.55.", "The resistivity times λ is 14.3 × 10⁻¹⁶ Ω m² in the ab plane and 28.1 along c, with a harmonic mean of 17.1.", "The mean plasma frequency is 2.75 eV for the majority spin and 2.25 eV for the minority spin, which add in squares. In these sums the two spins have 0.24 and 0.30 states per eV and atom, with root-mean-square velocities of 4.74 and 3.44 × 10⁵ m/s. With one relaxation time, the current's spin polarisation is 20%, in favour of the majority spin.", "The remaining notes are on the crystal's structure and ground state.", "The magnetic order is undecided, since the lowest states are too close to rank with confidence."]}, "run_times": {"this_property": ["r²SCAN single point with band energies (3 atoms, 4,096 k-points, bands at 117 k-points, spin-polarised): 48 s on 4 vCPUs (Intel Xeon).", "r²SCAN single point with band energies, 4 runs (3 atoms, 4,096 k-points, spin-polarised): from 13 s (bands at 320 k-points) to 31 s (bands at 759 k-points) on 16 vCPUs, summing to 98 s.", "BoltzTraP2, band interpolation and Boltzmann transport, 3 runs (3 atoms, 8 bands): from 8 s (117 irreducible k-points) to 13 s (759 irreducible k-points) on 4 vCPUs (AMD EPYC), summing to 29 s.", "Together these used 31 vCPU-minutes."]}}